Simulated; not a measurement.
{"formula": "SrLaInO4", "space_group": "Pca2_1", "property": "point defect", "of": {"defect": "Sr vacancy"}, "method": {"name": "r²SCAN supercell at one k-point, searched from several starting structures in PBEsol, corrected for its size, and set against HSE06's band edges", "program": "VASP 6.6.1, with our DFT code for the band edges and the permittivity, and pydefect 0.10.1 for the correction", "known_error": "This sort of defect wasn't checked systematically, but donors' levels deeper than 0.1 eV were 0.4 eV from measured ones on average, and anion vacancies' 0.6 eV, and localised holes were up to 0.8 eV too deep; formation energies were 0.5 eV off for Schottky and Frenkel pairs, nearly all in halides, and a like calculation of neutral oxygen vacancies was 0.8 eV off."}, "notes": ["Charges from +4 to −2 were calculated, in a supercell of 112 atoms whose images lie 11.9 Å apart. There, at one mean-value k-point, away from Γ, VASP relaxed 59 defect structures with PBEsol, and then, with r²SCAN, the best at each charge that the defect held. A relaxation stops, often at its first step in the second functional, once it is predicted to gain under 4 meV more in the first or 8 meV in the second, and that gain is counted. One that runs out of steps may have up to 50 meV left. The size correction (after Kumagai and Oba) uses a static permittivity of 17.6 to 17.9 by axis.", "At a charge of 0 or above, the vacancy's holes can bond the anions around it in many ways. So further starting structures brought those anions together, or moved one towards the empty site. The most promising new structures, if any, were also relaxed in r²SCAN, and count where it finds them clearly lower. A still lower one isn't ruled out.", "The remaining notes are on the crystal's structure and ground state.", "The gap in r²SCAN is typically 20 to 30% too narrow, by our tests."], "caution": "Some of these results are doubtful; see the notes after them.", "structure": {"cell": {"a": 12.557, "b": 5.945, "c": 5.86}, "sites": [["Sr", "4a", 0.1477, 0.2067, 0], ["La", "4a", 0.146, 0.6932, 0.4808], ["In", "4a", 0.0005, 0.2461, 0.4895], ["O", "4a", 0.0281, 0.46, 0.7804], ["O", "4a", 0.0324, 0.9511, 0.69], ["O", "4a", 0.1696, 0.3008, 0.4138], ["O", "4a", 0.1744, 0.7756, 0.0823]], "relaxed_in": "r²SCAN", "starting_structure": "a calculated one from the Materials Project"}, "values": {"host_band_gap_eV": 4.31, "stable_charges": null, "transition_levels": [{"charges": "0/-1", "above_valence_band_eV": null, "below_conduction_band_eV": null}, {"charges": "-1/-2", "above_valence_band_eV": 1.27, "below_conduction_band_eV": 3.04, "kind": "hole localised at the defect"}], "formation_energy_with_fermi_level_at_valence_band_top_eV": {"+3": 1.59, "0": null, "-1": 4.58, "-2": 5.84}, "formation_energy_with_fermi_level_in_mid_gap_eV": 1.54, "growth_for_these_energies": {"favours_the_defect": "most", "chemical_potentials_from_elements_at_0_K_eV": {"Sr": -4.85}, "in_equilibrium_with": ["the phases into which the crystal would decompose, in its place", "O₂ gas at 1000 K and 1 bar", "solid SrO from the Materials Project"]}, "opposite_growth": {"chemical_potentials_from_elements_at_0_K_eV": {"Sr": -2.7}, "in_equilibrium_with": ["the phases into which the crystal would decompose, in its place", "elemental In", "solid SrO from the Materials Project", "solid SrIn₂O₄ from the Materials Project"], "adds_to_formation_energy_eV": 2.15}, "unpaired_electrons": {"-1": 1, "-2": 0}, "capture_of_a_carrier": {"charge_before": -1, "captures": "electron", "zero_phonon_line_eV": 3.04, "relaxation_energy_eV": 1.33, "mean_phonon_energy_meV": 40, "huang_rhys_factor": 32.9, "classical_barrier_to_nonradiative_capture_eV": 0.56, "emission_peak_if_radiative_eV": 1.72, "emission_width_at_300_K_eV": 0.67}}, "ground_state": {"method": "r²SCAN", "program": "our DFT code", "energy_above_hull_meV_per_atom": 35, "magnetic_order": "none"}, "notes_on_the_results": {"notes": ["Aligned by the mean electrostatic potential, HSE06's valence-band top lies 0.64 eV below r²SCAN's, and its conduction-band bottom 0.17 eV above r²SCAN's, whose gap is 3.50 eV with the supercell's settings. Unless it is said below, a deep level stays put while those edges move, so its depth changes by that edge's shift.", "The level (0/−1) isn't given: a further hole may well be held like the one before it, but this method can't show how deeply. At the level (−1/−2) the hole is localised on a single O (one with 1 In, 1 La and 1 Sr neighbours). Its energy is taken from the orbital that it empties, in the distorted cell with that orbital filled, since r²SCAN would spread it out, and moves with the valence-band top from r²SCAN to HSE06.", "At a charge of −2, its 6 nearest O (at first 2.41 to 2.78 Å away) move by 0.1 to 0.4 Å outwards. At a charge of +3, with one unpaired electron and 93% of the atoms' spin on three O, one O atom nearby moves 3.2 Å, into the empty site, and then has 2 O at 1.35 to 1.39 Å. At a charge of −1 the defect has the localised hole. 72% of its orbital is on one O, with 19% on another O nearby. The first O's bond to In, of 2.13 Å, lengthens by 0.05 Å, its bond to La, of 2.26 Å, lengthens by 0.19 Å, and its bond to Sr, of 2.43 Å, lengthens by 0.05 Å.", "These energies put the crystal 35 meV per atom above its competing phases of other formulas, so it is taken as level with them, which narrows the chemical potentials' range or fixes them.", "At a charge of −1 the defect can capture an electron from the conduction-band bottom, which frees 3.04 eV. The atoms then move, by 5.0 amu^½ Å in mass-weighted distance, and give 1.33 eV to phonons, so the emission peaks at 1.72 eV. Of that relaxation, 0.32 eV is the correction for the cell's size, mostly for the ions' polarisation beyond it. The motion and its forces are only those within the cell. By the forces that set off that motion, the phonons' mean energy is 40 meV, and so the Huang–Rhys factor is 33. That makes the band 0.54 eV wide at half its height in the cold, and 0.67 eV at 300 K. The two states' parabolas cross 0.56 eV up, which is the classical barrier to capture without light. Any error in HSE06's gap passes into these energies. Stiff modes rule the phonons' mean energy, so the Huang–Rhys factor is a lower bound. In our tests in GaN, this method's emission peaks were 0.15 to 0.9 eV too low.", "These further numbers aren't settled. By r²SCAN's own states, at +4, +3, +2, +1, 0, −1 and −2, without the trapped one, the metastable (0/−1) lies 0.21 eV above the valence-band top, and (+2/−1) lies 0.84 eV above the valence-band top.", "By this method a hole also traps itself in the perfect crystal, by 0.48 eV, so no more than the rest of its depth binds it to the defect. Whether a charge more positive than 0 is stable isn't known, since that turns on an energy that this method can't give.", "These numbers aren't settled, and are only for information. The charges that came out stable are +3, −1 and −2. With the Fermi level at the valence-band top, the formation energy came out at 2.39 eV at a charge of +2, 4.07 eV at +1 and 4.53 eV or less at 0. A bound isn't a run's energy, but that of the next charge with a weakly bound carrier added. Counted from the valence-band top, the runs put the level (+3/−1) at 0.75 eV.", "O₂ is taken as no richer than at 1000 K and 1 bar, and all else is at 0 K. With the Fermi level less than 1.39 eV below the conduction-band bottom its energy is below zero, so it would form until it had pushed the Fermi level back.", "Only the nearest neighbours are listed, so longer bonds may be left out. HSE06 often makes so wide a gap too narrow, by a few tenths of an eV or, in the widest, by over 2 eV, so levels may lie further from one edge or both than is given, and one just inside the true gap may be missed. The edges' error also passes into the formation energies of charged states, and of those with a shallow or localised carrier."]}, "run_times": {"this_property": ["Our DFT code, r²SCAN single point (28 atoms, 24 k-points): 27 s on 4 vCPUs (Intel Xeon 6975P-C).", "Our DFT code, HSE06 single point with band energies (28 atoms, 18 k-points, bands at 1 k-point): 2.5 min on 16 vCPUs (AMD EPYC).", "Our DFT code, r²SCAN single point with band energies (28 atoms, 75 k-points, bands at 4 k-points): 16 s on 4 vCPUs (AMD EPYC 9R05).", "Our DFT code, r²SCAN DFPT Γ-point phonons, permittivity and Born charges with their ground state (28 atoms, 24 k-points, further k-points of its own for the field's response): 7.1 min on 4 vCPUs (Intel Xeon 6975P-C).", "pydefect, finite-size charge corrections, 65 runs: 2 to 5 s each on 4 vCPUs, summing to 2.6 min.", "Its runs, timed or not, include those on the perfect crystal, and any on an element, but not those behind its hull of competing phases."]}}